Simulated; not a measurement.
{"formula": "Fe2Al3Si", "space_group": "Fd-3m", "property": "magnetic ground state among collinear orders", "method": {"name": "r²SCAN", "program": "dft", "known_error": "On metals of V to Ni other than oxides and halides in our tests, it told rightly whether a magnet has a net moment or is an antiferromagnet in 82 of 96, made strong magnets' net moments 14% too large on average, and gave moments to 13 of 22 that have no magnetic order."}, "notes": ["The moments are spins alone, and a site's is that within a sphere whose radius is about 0.4 of its atom's shortest bond.", "r²SCAN puts the magnetic metals Cr, Fe and Co too low in energy beside many of their compounds, so one that has been made can seem unstable, most of all where that element is among its competing phases.", "r²SCAN can give a metal moments that are too large, or that the real one lacks, and can choose the wrong order."], "caution": "Some of these results are doubtful; see the notes after them.", "values": {"magnetic_order": "antiferromagnetic", "kind_of_order_is_decided_in_this_method": true, "net_moment_μB_per_formula_unit": 0.0, "site_moments_μB": {"Fe": [1.27, -1.27]}, "list_of_orders": [{"order": "the ground state's order (spins opposed in none of the Fe–Fe pairs at 2.69 Å, all at 3.85 Å and all at 4.70 Å)", "energy_meV_per_magnetic_atom": -32}, {"order": "spins opposed in none of the Fe–Fe pairs at 2.69 Å, 3/4 at 3.85 Å and 3/4 at 4.70 Å (0.8 μB on Fe)", "energy_meV_per_magnetic_atom": -11.4}, {"order": "spins opposed in half of the Fe–Fe pairs at 2.69 Å, 3/4 at 3.85 Å and 1/4 at 4.70 Å (0.6 to 1.1 μB on Fe)", "energy_meV_per_magnetic_atom": -9.6}, {"order": "spins opposed in 2/3 of the Fe–Fe pairs at 2.69 Å, 2/3 at 3.85 Å and 1/3 at 4.70 Å (0.8 μB on Fe)", "energy_meV_per_magnetic_atom": -8.1}, {"order": "spins opposed in all of the Fe–Fe pairs at 2.69 Å, all at 3.85 Å and none at 4.70 Å (0.7 μB on only half of the Fe)", "energy_meV_per_magnetic_atom": -3.6}, {"order": "no moments", "energy_meV_per_magnetic_atom": 0}]}, "structure": {"origin_choice": 2, "cell": {"a": 10.727}, "sites": [["Fe", "32e", 0.2148, 0.2148, 0.2148], ["Al", "48f", 0.4232, 0.125, 0.125], ["Si", "16c", 0, 0, 0]], "relaxed_in": "r²SCAN", "starting_structure": "a calculated one from the Materials Project"}, "ground_state": {"method": "r²SCAN", "program": "dft", "energy_above_hull_meV_per_atom": 8}, "notes_on_the_results": {"notes": ["By their coarse meshes of k-points, the list's energies can be several meV off.", "Spins are parallel out to 2.72 Å, and opposed in all of the Fe–Fe pairs at 3.87 Å and in all at 4.73 Å.", "This is the lowest state found from 26 collinear starts. The list's distances and energies, per Fe, are from rougher runs with fewer k-points, on the structure relaxed from parallel spins. With the two compared states relaxed and with the full k-points, this state lies 39 meV per Fe below the state without moments. The list leaves out further states, from −6.7 up."]}}